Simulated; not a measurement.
{"step": "Al(CH3)2Cl2* + RhCl2* → Al(CH3)Cl2* + Rh(CH3)Cl2*", "face": "RhAl(110)", "about": "Part of a network of reactions for the thermal atomic layer deposition of RhAl on itself. The slab was cut from the crystal at rev-vdW-DF2's lattice (a = 2.990 Å), and is 6.4 Å thick, with its lowest 50% of atoms held and Al and Rh outermost. In rev-vdW-DF2 it had the lowest surface energy of 8 endings of 5 low-index faces that aren't polar, each in its smallest cell, at chemical potentials midway between those of the film's equilibria with its two neighbouring solids. In rev-vdW-DF2's tests of this slab with Cl, CO and an adatom, a finer k-mesh than the energies' moved an energy of adsorption by up to 0.04 eV (2.3%), a wider cell (where the site was the same) by 0.009 eV (0.5%), and more held layers by 0.06 eV (3.7%), where the percentages are of those energies' mean size.", "method": "Plane-wave PAW DFT in our DFT code. rev-vdW-DF2 made the structures and vibrations, from starts that learned potentials proposed, and r²SCAN+rVV10, optB88-vdW and RPBE are single points on those structures. optB88-vdW is close kin to rev-vdW-DF2, so their agreement shows little, and RPBE has no dispersion, so it binds large fragments too weakly. A star marks what is adsorbed. Each fragment is alone in its cell on a clean face, where a film that grows is crowded and rough. Energies are electronic, with no zero-point energy unless they say so. The slab is Al32Rh32, with its lowest 32 atoms held, in a cell of 1.01 nm² by 25 Å, with a dipole correction. Its k-mesh is 2×2 shifted for structures and 3×3 for energies, which are extrapolated from a Gaussian smearing of 0.2 eV. Each energy had a search for lower electronic states. rev-vdW-DF2's also tested for a magnet, and the other methods have spin only where it found one. Wavenumbers are with the slab held still, so by the reduced mass the stretch of a bond to one of its atoms is too low, by up to about half where that atom is much the lighter. Reactants and products are each at their lowest found, and apart, from runs that aren't among those timed here. Atoms count as bonded within 1.22 times the sum of their covalent radii plus 0.1 Å, and hollows of different stacking aren't told apart.", "search": "The learned potential PET-MAD began 36 scans and 80 guesses with the bonds half made, and refined the lowest, which it also tried at 24 other places. Another learned potential climbed from 32 copies of the lowest tops. DFT tried 4 of the lowest paths, and a lower one may exist. Moves between sites and conformers are taken to be faster than the step. One calculator jumped between all these structures, which is the likely cause of any warning on its trajectory's energy.", "known_errors": ["Against 15 barriers of small molecules on Ru, Rh, Ir and NiAl, derived from measurements (three are those of functionals that match molecular beams, one of them RPBE), the mean absolute error was 0.41 eV (46% of the mean size) in rev-vdW-DF2, 0.50 (55%) in r²SCAN+rVV10, 0.35 (39%) in optB88-vdW and 0.16 (18%) in RPBE. On average rev-vdW-DF2 put the 7 from the gas 0.56 eV (77%) too low, the 5 splittings on the surface 0.29 eV (31%) too low and the 3 recombinations 0.28 eV (22%) too high. In rev-vdW-DF2, 29 differences between them of over 0.2 eV (0.87 on average) were 58% off, and 86% had the right sign. So rev-vdW-DF2 missed our pass mark (0.2 eV and 25%, with differences under 50% off and 85% right in sign). RPBE met it. Trends between faces are barely tested. No measured case had a halogen, a precursor or a large ligand, or was on Mo or a silicide.", "In all 26 whole reactions that were checked against tabulated enthalpies (of metal halides, carbonyls and RuO₄), all four methods put the way from the gaseous precursor to the film too far uphill, by a mean 1.6 to 1.9 eV a molecule (47% to 57% of the mean size). Their spread doesn't show this error, and how it's shared among the steps is unknown.", "A random 162 steps were searched again on PET-MAD alone, about three times as hard and from another seed. In rev-vdW-DF2 its top was over 0.1 eV lower (about 14% of a typical barrier) in 24, and that much higher in 11. Only 10 of the lower ones were converged saddles that lead to the products, and those were at most 0.5 eV lower.", "As a test of the program alone, VASP made r²SCAN+rVV10 single points on the same structures for 1099 steps of smaller fragments without spin. Its barriers differed from our DFT code's by a mean 0.004 eV (0.6% of their mean size), and by at most 0.03."], "outcome": "The top is a saddle that was converged on DFT's forces, with a negative curvature along its mode. DFT relaxations from its two sides gave the structures before and after it. Those could stop at 0.05 eV/Å, so either may be a shelf and no true minimum.", "top_above_the_reactants_eV": {"rev-vdW-DF2": 1.1, "r²SCAN+rVV10": 1.16, "optB88-vdW": 1.09, "RPBE": 1.23, "range": "0.14 eV, 12% of their mean size (0.07 eV without RPBE)"}, "reaction_energy_eV": {"rev-vdW-DF2": -0.23, "r²SCAN+rVV10": -0.24, "optB88-vdW": -0.11, "RPBE": -0.09, "range": "0.15 eV, 90% of their mean size (0.13 eV without RPBE)", "signs": "agree"}, "rates": {"about": "By transition-state theory, at kT/h over the highest in free energy of the top and the two sides, with no tunnelling, diffusion or count of equivalent paths. Where two fragments meet, a constant is per site, and is to be multiplied by both coverages. The adsorbate's atoms vibrate harmonically on a rigid slab, with imaginary modes and those under 50 cm⁻¹ raised to that, which understates the entropy of what is loosely bound.", "°C": [200, 300, 400], "forward": {"rev-vdW-DF2_zero_point_change_to_the_top_eV": 0.0, "rev-vdW-DF2_prefactor_over_the_top_at_300_°C_per_s": "1.8e+12", "log10_rate_constant_per_s": {"rev-vdW-DF2": [0.6, 2.7, 4.1], "r²SCAN+rVV10": [0.0, 2.1, 3.6], "optB88-vdW": [0.7, 2.7, 4.1], "RPBE": [-0.8, 1.4, 3.0], "range": [1.5, 1.3, 1.1], "range_without_RPBE": [0.7, 0.6, 0.5]}}, "backward": {"rev-vdW-DF2_zero_point_change_to_the_top_eV": -0.02, "rev-vdW-DF2_prefactor_over_the_top_at_300_°C_per_s": "1.5e+12", "log10_rate_constant_per_s": {"rev-vdW-DF2": [-1.7, 0.7, 2.4], "r²SCAN+rVV10": [-2.4, 0.1, 1.9], "optB88-vdW": [-0.3, 1.8, 3.4], "RPBE": [-1.7, 0.7, 2.4], "range": [2.1, 1.7, 1.5], "range_without_RPBE": [2.1, 1.7, 1.5]}}}, "in_rev-vdW-DF2": {"apart": {"Al(CH3)2Cl2*": "Cl to 1 Rh (×2)", "RhCl2*": "Rh to 2 Al and 2 Rh; Cl to 1 Rh (×2)", "Al(CH3)Cl2*": "Al to 1 Al and 1 Rh; Cl to 1 Rh; Cl to 1 Al and 1 Rh", "Rh(CH3)Cl2*": "Rh to 2 Al and 2 Rh; Cl to 1 Rh (×2)"}, "along_the_path": {"before": {"eV_against_the_top_on_the_structures_mesh": -0.89, "parting_Al1–C2_Å": 1.96, "forming_C2–Rh12_Å": 3.72, "bonded": "Cl to 1 Rh; Cl to 1 Al; Rh to 2 Al and 2 Rh; Cl to 1 Al and 1 Rh (×2)"}, "top": {"eV_against_the_top_on_the_structures_mesh": 0.0, "parting_Al1–C2_Å": 2.99, "forming_C2–Rh12_Å": 2.07, "bonded": "Cl to 1 Rh; Rh to 2 Al and 2 Rh; Cl to 1 Al and 1 Rh (×2)"}, "after": {"eV_against_the_top_on_the_structures_mesh": -0.97, "parting_Al1–C2_Å": 3.91, "forming_C2–Rh12_Å": 2.06, "bonded": "Al to 1 Al and 2 Rh; Cl to 1 Rh; Cl to 1 Al; Rh to 2 Al and 2 Rh; Cl to 1 Al and 2 Rh; Cl to 1 Al and 1 Rh"}}, "at_the_top": {"bonds_to_the_slab_Å": {"Cl10–Rh(s)": [2.58], "Rh12–Al(s)": [2.41, 2.54], "Rh12–Rh(s)": [3.0, 3.02], "Cl13–Rh(s)": [2.6], "Cl13–Al(s)": [2.8], "Cl14–Rh(s)": [2.65], "Cl14–Al(s)": [2.66]}, "own_bonds_Å": {"Al1–C6": 1.94, "Al1–Cl10": 2.2, "Al1–Cl11": 2.12, "C2–Rh12": 2.07, "Rh12–Cl13": 2.38, "Rh12–Cl14": 2.39}, "bader_charge_e": -1.49, "bader_charges_e": {"Al1": 2.25, "C2": -0.14, "C6": -0.72, "Cl10": -0.75, "Cl11": -0.82, "Rh12": -0.28, "Cl13": -0.48, "Cl14": -0.51}, "work_function_eV": {"clean": 5.05, "with_it": 4.64}, "d_band_centre_of_the_bonded_atoms_when_clean_eV": -1.61, "largest_move_of_a_slab_atom_Å": 0.14, "wavenumbers_cm-1": "47i 24 37 40 46 62 65 77 100 116 130 136 142 143 149 152 176 181 196 234 243 275 354 468 482 658 676 688 702 815 1060 1182 1317 1358 1398 1402 2660 2942 2971 3018 3035 3050", "structure_Å": "Al1 0.00 0.00 3.50; C2 -2.30 -1.84 2.99; H3 -1.74 -2.78 2.98; H4 -1.68 -1.03 2.51; H5 -2.60 -1.55 4.01; C6 -1.01 0.53 5.07; H7 -1.24 -0.33 5.71; H8 -1.95 1.02 4.78; H9 -0.41 1.25 5.65; Cl10 0.81 1.78 2.49; Cl11 1.34 -1.63 3.34; Rh12 -4.04 -1.88 1.87; Cl13 -4.18 0.47 2.18; Cl14 -4.05 -4.25 2.14; Rh(s) 1.04 1.69 -0.08; Al(s) -3.20 -0.79 -0.12; Al(s) -5.08 -3.16 -0.06; Rh(s) -5.91 -0.73 -0.20; Rh(s) -2.33 -3.23 -0.19; Rh(s) -4.20 1.66 -0.13; Rh(s) -4.06 -5.60 -0.14"}}, "run_times": ["a search for a fragment's poses with the learned potential PET-MAD (75 atoms): 365 s on 16 vCPUs (AMD EPYC).", "a search for a step's saddles with the learned potential PET-MAD (78 atoms): 2,691 s on 16 vCPUs (AMD EPYC).", "rev-vdW-DF2 search for a saddle and its ends in our DFT code, with the learned potential PET-MAD choosing the steps, 2 runs (78 atoms): 1,795 to 3,356 s each on 16 vCPUs (AMD EPYC, Intel Xeon).", "rev-vdW-DF2 relaxation of a slab in our DFT code (64 atoms): 21 s on 16 vCPUs (AMD EPYC).", "rev-vdW-DF2 single point on a slab in our DFT code, with a search for lower electronic states, 3 runs (64 to 78 atoms): 12 to 223 s each on 16 vCPUs (AMD EPYC).", "r²SCAN+rVV10 single point on a slab in our DFT code, with a search for lower electronic states, 2 runs (64 to 78 atoms): 72 to 115 s each on 16 vCPUs (AMD EPYC).", "optB88-vdW single point on a slab in our DFT code, with a search for lower electronic states, 2 runs (64 to 78 atoms): 21 to 37 s each on 16 vCPUs (AMD EPYC).", "RPBE single point on a slab in our DFT code, with a search for lower electronic states, 2 runs (64 to 78 atoms): 18 to 57 s each on 16 vCPUs (AMD EPYC).", "searches for saddles and their ends with a learned potential, and not DFT (78 atoms): 10 s on one shared H100.", "rev-vdW-DF2 force constants of an adsorbate by finite differences in our DFT code, 3 runs (78 atoms): 358 to 402 s each on 16 vCPUs (AMD EPYC)."]}